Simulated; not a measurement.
{"formula": "AuCrGeS3", "space_group": "Cmcm", "property": "altermagnetism and spin splitting", "method": {"name": "r²SCAN", "program": "dft", "known_error": "Its classing of a given order agreed with a second analysis for all 137 antiferromagnets in our tests, so it is as sure as the calculated order and structure."}, "notes": ["The values leave out spin–orbit coupling.", "The remaining notes are on the crystal's structure and ground state.", "r²SCAN can choose the wrong magnetic order, or give one to a crystal that really has none."], "caution": "The crystal's structure or ground state is in some doubt; see the notes after the results.", "structure": {"cell": {"a": 3.553, "b": 13.511, "c": 9.584}, "sites": [["Au", "4c", 0, 0.3308, 0.25], ["Cr", "4a", 0, 0, 0], ["Ge", "4c", 0, 0.6734, 0.25], ["S", "4c", 0, 0.0469, 0.25], ["S", "8f", 0, 0.3793, 0.0161]], "relaxed_in": "r²SCAN", "starting_structure": "a calculated one from the Open Quantum Materials Database"}, "values": {"is_altermagnet": false, "largest_spin_moment_within_a_sphere_μB": 2.73, "best_other_order_less_best_altermagnet_meV_per_magnetic_atom": -2.9}, "ground_state": {"method": "r²SCAN", "program": "dft", "energy_above_hull_meV_per_atom": 96, "magnetic_order": "antiferromagnetic"}, "notes_on_the_results": {"notes": ["In the calculated order, spins are parallel out to 5.97 Å, and opposed in all of the Cr–Cr pairs at 6.99 Å and in none at 7.11 Å. The real crystal's pattern can be another.", "It isn't an altermagnet, since a translation takes one spin's atoms to the other's, which makes the two spins' bands the same at every k-point. Of the orders that were searched, the best altermagnet lies 2.9 meV per Cr higher. That compares the best order of each sort on the structure and k-points of the search's rougher runs, and so leaves out what each gains by relaxing.", "The remaining notes are on the crystal's structure and ground state.", "In rougher runs, whose k-points may differ, another magnetic order lies only 1.7 meV per Cr above the one that is given, and has a gap in r²SCAN that is about 0.5 eV wider.", "Calculated moments can open a gap as narrow as this crystal's in one that is really a metal, as r²SCAN's do in TaSe₂, though a real gap may also be wider."]}}